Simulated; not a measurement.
{"formula": "KCaInCl6", "space_group": "P-31c", "property": "relaxed structure and formation energy", "method": {"name": "r²SCAN+rVV10", "program": "dft"}, "notes": ["A learned potential took the relaxation's first steps, and DFT finished it. No distortion of lower symmetry was looked for, except any that an order of spins or orbitals brings, so the crystal may be unstable against one.", "The hull is built from a list of measured and predicted phases of these elements, in the same method. Most of those were relaxed by a learned potential and then loosely by DFT, which in a few left the potential's cell as it was.", "The formation energy is relative to bcc K, fcc Ca, fcc In and Cl₂ molecules.", "Our list of phases has no other structure of this formula, so none was compared.", "The gap of a halide in r²SCAN+rVV10 is typically 25 to 35% too narrow, by our tests."], "structure": {"cell": {"a": 6.865, "c": 12.956}, "sites": [["K", "2b", 0, 0, 0], ["Ca", "2c", "1/3", "2/3", 0.25], ["In", "2d", "2/3", "1/3", 0.25], ["Cl", "12i", 0.0219, 0.379, 0.6365]], "relaxed_in": "r²SCAN+rVV10", "before_relaxation": {"source": "a calculated one from the Alexandria database", "space_group": "P-31c", "cell": {"a": 6.969, "c": 13.585}, "sites": [["K", "2b", 0, 0, 0], ["Ca", "2c", "1/3", "2/3", 0.25], ["In", "2d", "2/3", "1/3", 0.25], ["Cl", "12i", 0.0214, 0.3797, 0.641]]}}, "values": {"formation_energy_eV_per_atom": -2.107, "energy_above_hull_meV_per_atom": 9, "cohesive_energy_eV_per_atom": 3.62, "band_gap_eV": 4.5, "gap_is_direct": false, "least_direct_gap_eV": 4.53, "density_g_per_cm3": 2.55, "volume_Å3_per_atom": 29.37, "magnetic_order": "none", "dimensions_of_bonding": 3, "is_polar": false, "nearest_neighbours_Å": {"In–Cl": 2.53, "Ca–Cl": 2.73, "K–Cl": 3.09}, "neighbours": {"K": "6 Cl at 3.09 Å [KCl₆ octahedron]", "Ca": "6 Cl at 2.73 Å [CaCl₆ octahedron, angles 79 to 95°]", "In": "6 Cl at 2.53 Å [InCl₆ octahedron, angles 86 to 95°]", "Cl": "1 In at 2.53 Å, 1 Ca at 2.73 Å and 1 K at 3.09 Å"}, "shortest_distances_of_other_pairs_Å": {"Ca–In": 3.96}, "lowest_mixture_of_other_formulas": [{"formula": "KCa2Cl5", "space_group": "P2_1/c", "share_of_atoms": 0.444, "formation_energy_eV_per_atom": -2.702, "structure_is_by_analogy": true}, {"formula": "InCl3", "space_group": "C2/m", "share_of_atoms": 0.37, "formation_energy_eV_per_atom": -1.461, "structure_is_by_analogy": true}, {"formula": "K3InCl6", "space_group": "P2_1/c", "share_of_atoms": 0.185, "formation_energy_eV_per_atom": -2.017, "structure_is_from": "the Materials Project"}], "energy_above_that_mixture_meV_per_atom": 9}, "notes_on_the_results": {"notes": ["Through its 6 Cl, Ca shares edges with 3 In. Through its 6 Cl, In shares edges with 3 Ca. That count leaves out K.", "The relaxed crystal is itself among the listed phases, one from Alexandria.", "No moments survive from a start with parallel spins.", "The band gap is indirect, from M to Γ. The least direct gap lies at Γ."], "on_the_method": {"known_error": "On compounds with a large volume per atom in our tests, it missed measured formation enthalpies by 0.06 eV per atom and volumes by 1.7% on average. Its competing phases and elements may have used any of our builds. Put on one zero, their energies agreed within 0.13 meV per atom in nine of ten, but about one magnetic run in fifty ended in another state."}}, "run_times": {"relaxation_and_ground_state": ["The learned potential PET-MAD, first guess at the structure, which DFT may not use (18 atoms): 14 s on 4 vCPUs (Intel Xeon).", "r²SCAN+rVV10 single point, 2 runs (18 atoms): 20 s (75 k-points) and 24 s (32 k-points, spin-polarised) on 4 vCPUs (Intel Xeon).", "r²SCAN+rVV10 relaxation (18 atoms, 32 k-points, 6 steps): 12 s on 16 vCPUs (AMD EPYC).", "r²SCAN+rVV10 single point with band energies (18 atoms, 32 k-points, bands at 25 k-points): 9 s on 16 vCPUs (AMD EPYC).", "r²SCAN+rVV10 single point with band energies (18 atoms, 32 k-points, bands at 9 k-points): 20 s on 4 vCPUs (Intel Xeon).", "Together these used 11 vCPU-minutes."]}}